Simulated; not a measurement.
{"formula": "LaCo2As2", "space_group": "P4/nmm", "property": "Bader charges", "method": {"name": "r²SCAN, with Bader's analysis of the density", "program": "our DFT code", "known_error": "In our tests on over 100 crystals, our DFT code's and VASP's mean charges of an element differed by 0.01 e in the median, and by about 0.3 e at most, in perchlorates, where our DFT code's match a calculation with all the electrons."}, "notes": ["Sites are numbered by element in the order of the structure's list, and are given only where an element's atoms differ by 0.05 e or more.", "A Bader charge is not an oxidation state: in a salt it's usually smaller, and in an alloy it also counts how the atoms share the space.", "Our own script averages the atoms' charges, and gives any maximum of the density on a bond between two like atoms of a non-metal or metalloid to those atoms.", "Electrons between the atoms, as in an electride, count as an atom's unless the density has a maximum there.", "The remaining notes are on the crystal's structure and ground state.", "r²SCAN puts the magnetic metals Cr, Fe and Co too low in energy beside many of their compounds, so one that has been made can seem unstable, most of all where that element is among its competing phases.", "r²SCAN can give a metal moments that are too large, or that the real one lacks, and can choose the wrong order."], "caution": "The crystal's structure or ground state is in some doubt; see the notes after the results.", "values": {"mean_charges_e": {"La": 1.53, "Co": -0.08, "As": -0.69}, "charges_of_unlike_sites_e": {"Co1": -0.01, "Co2": -0.15, "As1": -0.52, "As2": -0.85}, "mean_basin_volumes_Å3": {"La": 19.9, "Co": 13.0, "As": 18.8}}, "structure": {"origin_choice": 2, "cell": {"a": 4.212, "c": 9.411}, "sites": [["La", "2c", 0.25, 0.25, 0.2511], ["Co", "2a", 0.75, 0.25, 0], ["Co", "2c", 0.25, 0.25, 0.6111], ["As", "2b", 0.75, 0.25, 0.5], ["As", "2c", 0.25, 0.25, 0.8705]], "relaxed_in": "r²SCAN", "starting_structure": "a calculated one from the Open Quantum Materials Database"}, "ground_state": {"method": "r²SCAN", "program": "our DFT code", "energy_above_hull_meV_per_atom": 85, "magnetic_order": "ferromagnetic", "kind_of_order_is_decided_in_this_method": false}, "notes_on_the_results": {"notes": ["The remaining notes are on the crystal's structure and ground state.", "Another structure of this formula, one from the Materials Project in space group I4/mmm, lies 26 meV per atom below the crystal.", "The magnetic order is undecided, since the lowest states are too close to rank with confidence."]}, "run_times": {"this_property": ["Our DFT code, r²SCAN single point with Bader charges (10 atoms, 576 k-points, spin-polarised): 28 s on 16 vCPUs (AMD EPYC)."]}}